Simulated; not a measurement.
{"formula": "WCr4Pt", "space_group": "F-43m", "property": "orbital make-up of the electronic states", "method": {"name": "r²SCAN, with Löwdin's projections of the states", "program": "our DFT code", "known_error": "In our tests on 61 crystals, our DFT code and VASP agreed within 0.05 eV on a centre and 1 point on a share nine times in ten, but another choice of orbitals often changes a share by 10 to 60% of itself, and typically moves a centre by 0.1 eV, or by 0.3 for an early metal's d and 0.7 for a metal's p."}, "notes": ["Our DFT code projects the states on free atoms' orbitals, made orthogonal by Löwdin's method, and our own script averages over energy, so counts and shares are approximate.", "A shell's centre is the mean energy of the middle 80% of its filled states, over all its element's atoms, and its marks are the means around their 10% and 90% points. Its count includes its share of the bonds, so a formally empty shell has one too.", "Energies are from the Fermi level, and states are counted down to −12 eV, or −17 for W 5d and Cr 3d. A shell may have gaps between its marks, so its centre is a mean and needn't be a level. Weight in a distant band can pull a mark far out, and the centre too.", "Densities of states are of both spins, and are converged to about 5%, except beside narrow peaks and in dips. Those at the Fermi level are averaged over about 0.1 eV, so beside a steep edge they take in its tail.", "The rest of the states lies in shells that aren't named, such as most elements' outer s, or in no orbital, as between the atoms. Most metals' empty p shells aren't projected on, so their neighbours' counts and shares take in part of that weight.", "These states are calculated without spin–orbit coupling, which would split Pt 5d and W 5d."], "caution": "The crystal's structure or ground state is in some doubt; see the notes after the results.", "values": {"filled_shells": {"W 5d": {"electrons_per_atom": 5.0, "centre_eV": -2.48, "lower_mark_eV": -5.3, "upper_mark_eV": -0.5}, "Cr 3d": {"electrons_per_atom": 5.2, "centre_eV": -2.3, "lower_mark_eV": -4.8, "upper_mark_eV": -0.6}, "Pt 5d": {"electrons_per_atom": 8.8, "centre_eV": -4.34, "lower_mark_eV": -5.6, "upper_mark_eV": -1.5}}, "states_at_the_fermi_level_per_eV_per_atom": 1.12, "mean_states_per_eV_per_atom_in_ranges_from_the_fermi_level": {"−1.5 to 0 eV": 1.03, "−0.3 to 0 eV": 0.95, "0 to 0.3 eV": 0.85, "0 to 1.5 eV": 1.08}, "shares_at_the_fermi_level_percent": {"Cr 3d": 62, "W 5d": 19, "Pt 5d": 11, "the rest": 7}, "states_at_the_fermi_level_per_eV_per_atom_of_its_element": {"W 5d": 1.29, "Cr 3d": 1.04, "Pt 5d": 0.75}}, "structure": {"cell": {"a": 6.73}, "sites": [["W", "4a", 0, 0, 0], ["Cr", "16e", 0.6263, 0.6263, 0.6263], ["Pt", "4c", 0.25, 0.25, 0.25]], "relaxed_in": "r²SCAN", "starting_structure": "a calculated one from the Alexandria database"}, "ground_state": {"method": "r²SCAN", "program": "our DFT code", "energy_above_hull_meV_per_atom": 332, "magnetic_order": "antiferromagnetic", "kind_of_order_is_decided_in_this_method": false}, "notes_on_the_results": {"notes": ["Within 1.5 eV of the Fermi level the density of states, per eV and atom and averaged over about 0.1 eV, is highest (1.66) at +1.10 eV. Within 1.5 eV of the Fermi level it is lowest (0.50) at +0.45 eV.", "The remaining notes are on the crystal's structure and ground state.", "The magnetic order is undecided, since the lowest states are too close to rank with confidence. DFT often gives a metal weak moments that the real one lacks, so this one's may not be real.", "In its magnetic order, a distortion strains the crystal by up to 0.6%, which is averaged out in the structure that is given."]}, "run_times": {"this_property": ["Our DFT code, r²SCAN single point with density of states (6 atoms, 11×11×11 k-mesh, 19×19×19 k-mesh for the density of states, spin-polarised): 3.3 min on 16 vCPUs (Intel Xeon)."]}}